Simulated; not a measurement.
{"formula": "Nb2Co2In", "space_group": "Cmmm", "property": "magnetic ground state among collinear orders", "method": {"name": "r²SCAN", "program": "dft", "known_error": "On metals of V to Ni other than oxides and halides in our tests, it told rightly whether a magnet has a net moment or is an antiferromagnet in 82 of 96, made strong magnets' net moments 14% too large on average, and gave moments to 13 of 22 that have no magnetic order. Its competing phases and elements may have used any of our builds. Put on one zero, their energies agreed within 0.13 meV per atom in nine of ten, but about one magnetic run in fifty ended in another state."}, "notes": ["The moments are spins alone, and a site's is that within a sphere whose radius is about 0.4 of its atom's shortest bond.", "r²SCAN puts the magnetic metals Cr, Fe and Co too low in energy beside many of their compounds, so one that has been made can seem unstable, most of all where that element is among its competing phases.", "Plain r²SCAN's moments in the antiferromagnetic metals that we tested were about right where the measured ones are large, but 1 to 2 μB too high where those are about 2 μB or less. Plain r²SCAN also gives moments, small or large, to many metals that have no magnetic order."], "caution": "Some of these results are doubtful; see the notes after them.", "values": {"magnetic_order": "antiferromagnetic", "kind_of_order_is_decided_in_this_method": true, "net_moment_μB_per_formula_unit": 0.0, "site_moments_μB": {"Nb": [0.09, -0.09], "Co": [1.09, -1.09]}, "list_of_orders": [{"order": "the ground state's order (spins opposed in all of the Co–Co pairs at 2.44 Å, none at 3.08 Å and none at 5.18 Å)", "energy_meV_per_magnetic_atom": -48}, {"order": "spins opposed in all of the Co–Co pairs at 2.44 Å, none at 3.08 Å and all at 5.18 Å", "energy_meV_per_magnetic_atom": -42}, {"order": "spins opposed in half of the Co–Co pairs at 2.44 Å, none at 3.08 Å and none at 5.18 Å", "energy_meV_per_magnetic_atom": -28}, {"order": "spins opposed in half of the Co–Co pairs at 2.44 Å, none at 3.08 Å and all at 5.18 Å", "energy_meV_per_magnetic_atom": -20}, {"order": "parallel spins (0.6 μB on Co)", "energy_meV_per_magnetic_atom": 0}]}, "structure": {"cell": {"a": 3.921, "b": 13.253, "c": 3.088}, "sites": [["Nb", "4i", 0, 0.1469, 0], ["Co", "4j", 0, 0.3048, 0.5], ["In", "2c", 0.5, 0, 0.5]], "relaxed_in": "r²SCAN", "starting_structure": "a calculated one from the Alexandria database"}, "ground_state": {"method": "r²SCAN", "program": "dft", "energy_above_hull_meV_per_atom": 81}, "notes_on_the_results": {"notes": ["By their coarse meshes of k-points, the list's energies can be several meV off.", "Spins are opposed in all of the Co–Co pairs at 2.44 Å and in none at 3.09 Å. The spins form (010) layers 1.4 to 5.2 Å apart, two up and two down.", "This is the lowest state found from 13 collinear starts. The list's distances and energies, per Co, are from rougher runs with fewer k-points, on the structure relaxed from parallel spins. With the two compared states relaxed and with the full k-points, this state lies 52 meV per Co below parallel spins. The list leaves out further states, from −17.2 up."]}}